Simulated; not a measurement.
{"step": "Ta((CH3)3CN)(NH2)* → Ta(NH2)* + (CH3)3CN*", "face": "ε-TaN(10-11)", "about": "Part of a network of reactions for the thermal atomic layer deposition of TaN on itself. The slab was cut from the crystal at rev-vdW-DF2's lattice (a = 5.210, c = 2.913 Å), and is 9.2 Å thick, with its lowest 58% of atoms held and N outermost. In rev-vdW-DF2 it had the lowest surface energy of 12 endings with the film's own formula, of 4 low-index faces that aren't polar, each in its smallest cell. In rev-vdW-DF2's tests of this slab with Cl, CO and an adatom, a finer k-mesh than the energies' moved an energy of adsorption by up to 0.02 eV (0.7%), a wider cell (where the site was the same) by 0.006 eV (0.3%), and more held layers by 0.03 eV (1.1%), where the percentages are of those energies' mean size. Vibrations are taken on a rigid slab, so by the reduced mass the stretch of a bond to one of its N, other than H's, can be a quarter or more too low. The film is taken to be this form of the crystal, though it may grow in another, or be amorphous.", "method": "Plane-wave PAW DFT in our DFT code. rev-vdW-DF2 made the structures and vibrations, from starts that learned potentials proposed, and r²SCAN+rVV10, optB88-vdW and RPBE are single points on those structures. optB88-vdW is close kin to rev-vdW-DF2, so their agreement shows little, and RPBE has no dispersion, so it binds large fragments too weakly. A star marks what is adsorbed. Each fragment is alone in its cell on a clean face, where a film that grows is crowded and rough. Energies are electronic, with no zero-point energy unless they say so. The slab is Ta48N48, with its lowest 56 atoms held, in a cell of 1.12 nm² by 27.5 Å, with a dipole correction. Its k-mesh is 2×2 shifted for structures and 3×3 shifted for energies, which are extrapolated from a Gaussian smearing of 0.2 eV. Each energy had a search for lower electronic states. rev-vdW-DF2's also tested for a magnet, and the other methods have spin only where it found one. Wavenumbers are with the slab held still, so by the reduced mass the stretch of a bond to one of its atoms is too low, by up to about half where that atom is much the lighter. Reactants and products are each at their lowest found, and apart, from runs that aren't among those timed here. Atoms count as bonded within 1.22 times the sum of their covalent radii plus 0.1 Å, and hollows of different stacking aren't told apart.", "search": "The learned potential PET-MAD began 18 scans and 40 guesses with the bonds half made, and refined the lowest, which it also tried at 24 other places. Another learned potential climbed from 32 copies of the lowest tops. DFT tried 2 of the lowest paths, and a lower one may exist. Moves between sites and conformers are taken to be faster than the step. One calculator jumped between all these structures, which is the likely cause of any warning on its trajectory's energy.", "known_errors": ["Against 15 barriers of small molecules on Ru, Rh, Ir and NiAl, derived from measurements (three are those of functionals that match molecular beams, one of them RPBE), the mean absolute error was 0.41 eV (46% of the mean size) in rev-vdW-DF2, 0.50 (55%) in r²SCAN+rVV10, 0.35 (39%) in optB88-vdW and 0.16 (18%) in RPBE. On average rev-vdW-DF2 put the 7 from the gas 0.56 eV (77%) too low, the 5 splittings on the surface 0.29 eV (31%) too low and the 3 recombinations 0.28 eV (22%) too high. In rev-vdW-DF2, 29 differences between them of over 0.2 eV (0.87 on average) were 58% off, and 86% had the right sign. So rev-vdW-DF2 missed our pass mark (0.2 eV and 25%, with differences under 50% off and 85% right in sign). RPBE met it. Trends between faces are barely tested. No measured case had a halogen, a precursor or a large ligand, or was on Mo or a silicide.", "In all 26 whole reactions that were checked against tabulated enthalpies (of metal halides, carbonyls and RuO₄), all four methods put the way from the gaseous precursor to the film too far uphill, by a mean 1.6 to 1.9 eV a molecule (47% to 57% of the mean size). Their spread doesn't show this error, and how it's shared among the steps is unknown.", "A random 162 steps were searched again on PET-MAD alone, about three times as hard and from another seed. In rev-vdW-DF2 its top was over 0.1 eV lower (about 14% of a typical barrier) in 24, and that much higher in 11. Only 10 of the lower ones were converged saddles that lead to the products, and those were at most 0.5 eV lower.", "As a test of the program alone, VASP made r²SCAN+rVV10 single points on the same structures for 1099 steps of smaller fragments without spin. Its barriers differed from our DFT code's by a mean 0.004 eV (0.6% of their mean size), and by at most 0.03."], "outcome": "The top is a saddle that was converged on DFT's forces, with a negative curvature along its mode. DFT relaxations from its two sides gave the structures before and after it. Those could stop at 0.05 eV/Å, so either may be a shelf and no true minimum.", "top_above_the_reactants_eV": {"rev-vdW-DF2": 1.15, "r²SCAN+rVV10": 1.19, "optB88-vdW": 1.19, "RPBE": 1.2, "range": "0.05 eV, 4% of their mean size (0.04 eV without RPBE)"}, "reaction_energy_eV": {"rev-vdW-DF2": 0.22, "r²SCAN+rVV10": 0.27, "optB88-vdW": 0.27, "RPBE": 0.51, "range": "0.29 eV, 91% of their mean size (0.05 eV without RPBE)", "signs": "agree"}, "rates": {"about": "By transition-state theory, at kT/h over the highest in free energy of the top and the two sides, with no tunnelling, diffusion or count of equivalent paths. Where two fragments meet, a constant is per site, and is to be multiplied by both coverages. The adsorbate's atoms vibrate harmonically on a rigid slab, with imaginary modes and those under 50 cm⁻¹ raised to that, which understates the entropy of what is loosely bound.", "°C": [200, 300, 400], "forward": {"rev-vdW-DF2_zero_point_change_to_the_top_eV": -0.05, "rev-vdW-DF2_prefactor_over_the_top_at_300_°C_per_s": "1.0e+13", "log10_rate_constant_per_s": {"rev-vdW-DF2": [1.2, 3.3, 4.8], "r²SCAN+rVV10": [0.9, 3.1, 4.6], "optB88-vdW": [0.8, 3.0, 4.6], "RPBE": [0.8, 3.0, 4.5], "range": [0.4, 0.3, 0.3], "range_without_RPBE": [0.4, 0.3, 0.2]}}, "backward": {"rev-vdW-DF2_zero_point_change_to_the_top_eV": -0.05, "rev-vdW-DF2_prefactor_over_the_top_at_300_°C_per_s": "1.5e+13", "log10_rate_constant_per_s": {"rev-vdW-DF2": [3.6, 5.4, 6.6], "r²SCAN+rVV10": [3.8, 5.5, 6.7], "optB88-vdW": [3.9, 5.5, 6.7], "RPBE": [6.3, 7.6, 8.4], "range": [2.7, 2.2, 1.8], "range_without_RPBE": [0.3, 0.1, 0.1]}}}, "in_rev-vdW-DF2": {"apart": {"Ta((CH3)3CN)(NH2)*": "Ta to 1 N and 4 Ta; N to 1 Ta (×2)", "Ta(NH2)*": "Ta to 2 N and 4 Ta; N to 1 Ta", "(CH3)3CN*": "N to 3 Ta"}, "along_the_path": {"before": {"eV_against_the_top_on_the_structures_mesh": -0.79, "parting_Ta1–N15_Å": 2.05, "bonded": "Ta to 2 N and 4 Ta; C to 1 Ta; H to 1 Ta; N to 1 Ta"}, "top": {"eV_against_the_top_on_the_structures_mesh": 0.0, "parting_Ta1–N15_Å": 3.33, "bonded": "Ta to 2 N and 4 Ta; C to 1 Ta; N to 1 Ta"}, "after": {"eV_against_the_top_on_the_structures_mesh": -0.8, "parting_Ta1–N15_Å": 4.25, "bonded": "Ta to 2 N and 4 Ta; N to 3 Ta"}}, "at_the_top": {"bonds_to_the_slab_Å": {"Ta1–N(s)": [1.98, 2.08], "Ta1–Ta(s)": [2.87, 2.88, 3.07, 3.35], "C7–Ta(s)": [2.75], "N15–Ta(s)": [1.9]}, "own_bonds_Å": {"C2–C6": 1.54, "C6–C7": 1.53, "C6–C11": 1.53, "C6–N15": 1.46, "Ta1–N16": 2.01}, "bader_charge_e": 0.0, "bader_charges_e": {"Ta1": 1.41, "C2": 0.01, "C6": 0.39, "C7": -0.06, "C11": 0.02, "N15": -1.24, "N16": -1.26}, "work_function_eV": {"clean": 4.28, "with_it": 3.48}, "d_band_centre_of_the_bonded_atoms_when_clean_eV": 0.92, "largest_move_of_a_slab_atom_Å": 0.22, "wavenumbers_cm-1": "57i 58 69 90 105 120 130 166 170 175 239 245 263 287 326 352 380 448 466 485 518 533 606 779 878 897 926 985 1009 1037 1170 1187 1197 1288 1342 1364 1414 1423 1435 1438 1447 1485 1488 2805 2877 2929 2937 2989 3003 3010 3015 3017 3395 3489", "structure_Å": "Ta1 0.00 0.00 1.01; C2 0.36 3.45 3.07; H3 0.56 3.82 4.08; H4 -0.40 4.08 2.59; H5 -0.04 2.43 3.14; C6 1.65 3.45 2.23; C7 2.20 4.88 2.16; H8 1.44 5.56 1.70; H9 2.43 5.32 3.15; H10 3.17 4.88 1.63; C11 2.73 2.55 2.86; H12 2.40 1.50 2.84; H13 2.92 2.85 3.90; H14 3.66 2.60 2.29; N15 1.35 3.04 0.87; N16 0.17 -0.25 3.00; H17 0.95 -0.02 3.61; H18 -0.59 -0.62 3.57; Ta(s) -1.72 0.29 -1.28; Ta(s) 0.27 2.88 -0.68; Ta(s) 0.24 -2.41 -0.87; N(s) 0.37 0.80 -0.88; Ta(s) 2.44 0.10 -0.50; N(s) -1.26 -1.29 0.18; Ta(s) 2.47 5.37 -0.53"}}, "run_times": ["a search for a fragment's poses with the learned potential PET-MAD (114 atoms): 876 s on 16 vCPUs (AMD EPYC).", "a search for a step's saddles with the learned potential PET-MAD (114 atoms): 1,424 s on 16 vCPUs (Intel Xeon).", "rev-vdW-DF2 search for a saddle and its ends in our DFT code, with the learned potential PET-MAD choosing the steps (114 atoms): 2,020 s on 16 vCPUs (AMD EPYC).", "rev-vdW-DF2 relaxation of a slab in our DFT code (96 atoms): 72 s on 16 vCPUs (AMD EPYC).", "rev-vdW-DF2 single point on a slab in our DFT code, with a search for lower electronic states, 3 runs (96 to 114 atoms): 88 to 1,244 s each on 16 vCPUs (AMD EPYC, Intel Xeon).", "r²SCAN+rVV10 single point on a slab in our DFT code, with a search for lower electronic states, 2 runs (96 to 114 atoms): 280 to 415 s each on 16 vCPUs (AMD EPYC, Intel Xeon).", "optB88-vdW single point on a slab in our DFT code, with a search for lower electronic states, 2 runs (96 to 114 atoms): 127 to 129 s each on 16 vCPUs (AMD EPYC, Intel Xeon).", "RPBE single point on a slab in our DFT code, with a search for lower electronic states, 2 runs (96 to 114 atoms): 99 to 103 s each on 16 vCPUs (AMD EPYC, Intel Xeon).", "searches for saddles and their ends with a learned potential, and not DFT (114 atoms): 14 s on one shared H100.", "rev-vdW-DF2 force constants of an adsorbate by finite differences in our DFT code, 3 runs (114 atoms): 1,319 to 3,519 s each on 16 vCPUs (AMD EPYC, Intel Xeon)."]}